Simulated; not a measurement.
{"formula": "NaLi2MnH6", "space_group": "R3", "property": "electric field gradients and quadrupole couplings", "method": {"name": "r²SCAN", "program": "dft", "known_error": "In our tests on 74 crystals, none a known magnet or with a U, 83 quadrupole couplings lay typically 10% from the measured ones, but small ones can be far off, and in four salts with nearly degenerate d orbitals Fe's Mössbauer splittings were mostly 1.6 to 3 times too large."}, "notes": ["The gradients are for atoms at rest. Vzz is the tensor's principal value of largest size. A coupling is the size of eQVzz/h, for the isotope's tabulated quadrupole moment Q (Stone, IAEA, INDC(NDS)-0833, 2021). A site's number counts its element's sites in the structure's order.", "Our tests had no ²H.", "The remaining notes are on the crystal's structure and ground state.", "r²SCAN can choose the wrong magnetic order, or give one to a crystal that really has none."], "caution": "Some of these results are doubtful; see the notes after them.", "values": {"sites": {"Na": {"Vzz_1e21_V_per_m2": 0.94, "asymmetry": 0.29, "Vzz_axis": "at 74° to the line to its nearest atom, an H", "isotope": "23Na", "quadrupole_coupling_size_MHz": 2.37, "highest_NQR_line_MHz": 1.2}, "Li1": {"Vzz_1e21_V_per_m2": 0.187, "asymmetry": 0.04, "isotope": "7Li", "quadrupole_coupling_size_MHz": 0.181, "highest_NQR_line_MHz": 0.09}, "Li2": {"Vzz_1e21_V_per_m2": -0.039, "asymmetry": 0.89, "isotope": "7Li", "quadrupole_coupling_size_MHz": 0.038, "highest_NQR_line_MHz": 0.021}, "Mn": {"Vzz_1e21_V_per_m2": 11.7, "asymmetry": 0.26, "isotope": "55Mn", "quadrupole_coupling_size_MHz": 93.7, "highest_NQR_line_MHz": 27.7}, "H1": {"Vzz_1e21_V_per_m2": 0.86, "asymmetry": 0.23, "isotope": "2H", "quadrupole_coupling_size_MHz": 0.06, "highest_NQR_line_MHz": 0.048}, "H2": {"Vzz_1e21_V_per_m2": 0.87, "asymmetry": 0.36, "isotope": "2H", "quadrupole_coupling_size_MHz": 0.06, "highest_NQR_line_MHz": 0.05}}}, "structure": {"cell": {"a": 4.88, "c": 13.113}, "sites": [["Na", "3a", 0, 0, 0], ["Li", "3a", 0, 0, 0.2244], ["Li", "3a", 0, 0, 0.7559], ["Mn", "3a", 0, 0, 0.5462], ["H", "9b", 0.0421, 0.3724, 0.1477], ["H", "9b", 0.1195, 0.7313, 0.2932]], "relaxed_in": "r²SCAN", "starting_structure": "a calculated one from the Alexandria database"}, "ground_state": {"method": "r²SCAN", "program": "dft", "energy_above_hull_meV_per_atom": 44, "magnetic_order": "ferromagnetic", "kind_of_order_is_decided_in_this_method": false}, "notes_on_the_results": {"notes": ["The gradients are those of the magnetic state, whose order, uneven filling of the orbitals or slight distortion can give a site a gradient or an asymmetry that the structure's symmetry forbids. Where it makes a site's atoms differ, the largest is given. Vzz runs from +0.83 to +0.86 at H1 and from +0.80 to +0.87 at H2. An NQR line leaves out the hyperfine field of that order, which would split it.", "Where the asymmetry is near 1, Vzz's sign and axis say little.", "The remaining notes are on the crystal's structure and ground state.", "A distortion to a lower symmetry strains the crystal by up to 1.6% and shifts atoms by up to 0.07 Å, which is averaged out in the structure that is given.", "Without a U, the gap in r²SCAN of a compound with moments on an open d shell can be several times too narrow."]}, "run_times": {"this_property": ["r²SCAN single point with electric field gradients (20 atoms, 224 k-points, spin-polarised): 21 s on 16 vCPUs (AMD EPYC)."]}}